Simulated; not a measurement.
{"material": "amorphous Si₇₈Mg₂₂ oxynitride with 78% N", "nominal_atomic_percent": {"Mg": 9.65, "N": 43.8, "O": 12.35, "Si": 34.2}, "how_its_cells_were_made": "The learned potential PET-MAD-S 1.6 cooled 6 melts of about 100 atoms (starting temperature 3700 to 3900 K) at 81 to 87 K/ps, with its pressure corrected to DFT's, to 45% of their starting temperature, and then to 300 K in a few ps. VASP, in r²SCAN+rVV10 without spin, then relaxed each glass's atoms and volume at 0 K. Springs kept the hot anions from pairing. So fast a quench leaves more disorder than a real glass has, and the composition may really crystallise or unmix.", "cell": "Number 2 of 6. One cell's values scatter about the glass's.", "atoms_in_the_cell": {"Mg": 9, "N": 44, "O": 13, "Si": 35}, "structure": {"method": "A learned potential's quench, last relaxed in r²SCAN+rVV10 by our DFT code.", "cubic_cell_side_angstrom": 10.509, "positions_angstrom": {"Mg": [[0.26, 6.47, 9.92], [7.46, 8.1, 2.89], [8.2, 1.26, 0.25], [4.92, 1.32, 5.82], [2.82, 2.18, 10.49], [5.83, 7.84, 8.5], [1.42, 3.55, 5.71], [8.7, 8.1, 8.29], [5.78, 2.42, 8.71]], "N": [[7.39, 6.67, 9.08], [0.65, 4.54, 10.3], [10.01, 4.08, 7.69], [6.22, 5.63, 4.48], [4.78, 8.84, 5.64], [9.28, 7.66, 0.17], [2.95, 8.63, 3.94], [10.36, 4.55, 2.57], [2.69, 0.17, 10.08], [7.6, 3.7, 3.14], [4.08, 3.56, 9.24], [1.71, 2.46, 8.56], [6.62, 0.18, 5.58], [6.64, 2.47, 0.11], [3.24, 3.86, 6.59], [4.08, 2.38, 1.62], [8.24, 5.08, 0.78], [1.18, 1.06, 5.62], [6.46, 2.83, 5.57], [9.26, 1.84, 1.79], [4.21, 8.9, 8.64], [1.59, 8.12, 9.42], [4.1, 6.64, 10.22], [5.63, 4.95, 0.37], [7.34, 3.99, 8.69], [0.29, 5.3, 5.35], [4.2, 1.29, 7.85], [3.6, 6.33, 5.35], [0.21, 10.13, 0.68], [8.32, 1.58, 7.31], [2.73, 6.51, 7.88], [9.61, 2.17, 9.33], [4.12, 6.59, 2.53], [1.87, 8.67, 6.51], [3.8, 0.65, 4.27], [8.11, 5.74, 6.48], [8.0, 9.66, 1.6], [5.65, 9.16, 2.98], [5.26, 5.67, 7.82], [6.61, 1.33, 2.63], [10.31, 6.89, 7.75], [8.85, 1.56, 4.5], [8.79, 6.26, 3.57], [0.85, 0.65, 3.19]], "O": [[1.2, 2.34, 1.16], [4.58, 4.15, 3.69], [10.08, 9.7, 5.27], [6.61, 7.19, 1.2], [2.34, 2.8, 3.91], [5.57, 0.24, 0.68], [7.09, 8.68, 7.34], [2.35, 8.46, 1.32], [1.22, 6.79, 3.1], [8.65, 10.14, 9.47], [2.42, 4.43, 1.97], [0.01, 10.23, 7.77], [7.38, 8.02, 4.92]], "Si": [[1.35, 7.54, 7.72], [9.88, 5.54, 6.76], [7.67, 6.4, 4.96], [10.28, 0.65, 4.52], [0.46, 3.38, 9.06], [6.44, 10.22, 2.0], [4.61, 5.1, 9.5], [7.02, 5.5, 7.88], [0.07, 5.82, 3.76], [0.22, 1.09, 1.68], [4.59, 5.87, 4.03], [8.7, 3.07, 8.13], [3.24, 7.62, 9.16], [3.2, 2.85, 7.96], [6.36, 3.9, 4.31], [5.6, 1.81, 1.31], [7.89, 6.67, 0.17], [9.39, 0.71, 8.4], [3.73, 10.47, 8.82], [5.1, 6.43, 1.09], [4.43, 9.6, 4.02], [2.22, 1.13, 4.17], [1.71, 9.43, 0.13], [3.39, 3.36, 2.73], [0.81, 10.01, 6.33], [0.94, 4.01, 1.36], [7.04, 4.09, 0.0], [8.13, 2.03, 2.99], [8.67, 4.84, 2.44], [7.58, 1.5, 5.72], [3.72, 5.47, 6.86], [3.26, 8.06, 5.52], [2.6, 7.61, 2.67], [6.47, 9.1, 5.91], [9.2, 9.3, 0.51]]}}, "density": {"method": "The volume that VASP's r²SCAN+rVV10 gave after the learned potential's quench.", "known_error": "It was 4% from the measured density (root mean square) in 45 oxide glasses and dense films.", "g_per_cm3": 2.9}, "thermal_conductivity": {"method": "Calculated by the harmonic theory of Allen and Feldman, in r²SCAN+rVV10 without spin, by our plane-wave PAW DFT code. That relaxed the cell's atoms again at its volume, to 0.003 eV/Å, and found its force constants by perturbation theory, at 500 eV and Γ. They were interpolated to 4×4×4 wavevectors, with the long-ranged forces of the Born charges. A mode's diffusivity sums its couplings to the others by the heat flux, and we gave that sum's delta function a Gaussian's standard deviation of 1.6 meV, which is four spacings of the lower half of the modes. The modes have Bose–Einstein statistics, and the structure is frozen at every temperature. Anharmonicity, the long free paths of sound waves, any electrons' heat and a film's interfaces are left out.", "known_error": "It usually reads low, and it failed its check on films. For about 55 bulk oxide glasses at room temperature, it gave a median 0.8 of the measured value, and 0.65 to 1.1 for eight in ten. About a quarter of those were measured as diffusivities, which we multiplied by our own heat capacities. For 19 oxide and nitride films the median was 0.8 too, but that range was 0.5 to 1.6, and it predicted the changes between one laboratory's films no better than assuming none. In–Zn and In–Ga–Zn oxides read 0.45 to 0.75, and no oxide of Hf or Zr could be checked. Other temperatures are nearly unchecked, and the cold values can be much lower still, as Si₃N₄'s was at 100 K.", "cautions": ["Some of these results are doubtful; see the notes after them."], "at_300_k_w_per_m_k": 1.27, "along_x_y_and_z_at_300_k_w_per_m_k": [1.31, 1.26, 1.24], "by_temperature_w_per_m_k": {"100 K": 0.487, "150 K": 0.776, "200 K": 0.992, "250 K": 1.15, "300 K": 1.27, "400 K": 1.43, "500 K": 1.52, "600 K": 1.58}, "notes_on_the_results": {"cautions": ["In this cell, halving or doubling the Gaussian changes the value at 100 K by 14%."]}}, "dielectric_response": {"method": "Perturbation theory in r²SCAN+rVV10 by our DFT code, on a shifted 2×2×2 mesh, with the ions' part from the harmonic modes at Γ. One soft mode can dominate that part in a cell.", "known_error": "These weren't themselves checked against measurements. In 356 oxide cells both constants were a median 2% above those of a method in VASP, whose static constant erred by about 25% against measured oxides. That one was 1.6 to 1.8 times too high for five of nine films with much La or Zr, and only 0.4 to 0.6 of the four highest measured constants, those of Nb₂O₅, SrTa₂O₆, LaLuO₃ and a bismuth borate.", "electronic_dielectric_constant": 3.64, "static_dielectric_constant": 7.9, "mean_born_charges_e": {"Mg": 2.06, "N": -2.35, "O": -2.03, "Si": 3.18}}, "run_times": ["r²SCAN+rVV10 relaxation, perturbation theory with a field and Allen–Feldman sums in our DFT code (101 atoms): 334 s on 16 vCPUs (AMD EPYC)."]}